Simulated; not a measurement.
{"film": "amorphous In–Mg oxide (In:Mg = 5:1)", "defect": "an oxygen vacancy", "series": "Oxygen vacancies in amorphous In–Mg oxide (In:Mg = 5:1), from site to site", "method": "Plane-wave PAW DFT in our DFT code, at the one k-point (¼, ¼, ¼) and at the film's own fixed lattice. r²SCAN found the structures, with the middle of a smooth cutoff at 330 eV in the searches and then at 540 eV. HSE06, DD-PBE0 and HISS are single points at those structures, at 510 eV. DD-PBE0 has 1/ε∞ = 0.254 of exact exchange, by the film's calculated ε∞, and HISS is a double range-separated hybrid. An even number of electrons was relaxed without spin, and then tested for a lower magnetic state in r²SCAN, but in the hybrids only at saddles with a narrow gap. \"HSE06, relaxed\" is no single point, but has each structure converged again in HSE06. At each charge DFT relaxed starting structures about the site, and for a full shell that stayed there a learned potential proposed more. The lowest form at the site was taken, which needn't be the lowest in the cell. Where hops were searched, it then settled, step by step, into any lower minimum that it reaches with its electrons kept, either over less than 0.2 eV or, if that minimum is no hop away, by a way no higher than its lowest hop. Values are for the settled form unless they say otherwise. A vacancy lies at that O site of the perfect film which is left over when all O are matched to those by the least movement, so it can move while trapped electrons stay on some of the same metals. An ionised one often settles at another site, and its main level then includes that move. Annealing, which wasn't done, would let an ionised one find lower sites and the glass close up further about it, and so raise its levels. Where no other start held two electrons, some moved metals or an O by 1 to 3 Å to make room for them, and how fast such a form arises is unknown. A formation energy has the Fermi level at the conduction edge, counts O from ½O₂ and H from ½H₂ at rest, and has Kumagai and Oba's correction for a charge's images. A level (q/q′) is the Fermi level at which those charges tie. Levels are counted from the same method's conduction edge in the perfect cell, with its atoms at rest, so a negative one is in the gap and a positive one in the band. That edge is at Γ, from a 2×2×2 mesh. Electrons that spread over more than a quarter of the atoms are the band's, and give no value. Atoms' shares and charges, lengths and harmonic wavenumbers are r²SCAN's. A free energy adds the ideal gas and three modes for each atom that comes or goes, and no other change in the film's vibrations or edges. To see whether the glass itself had relaxed, each full shell's form was undone, with any missing O put back in the best of up to 25 holes. A form one hop away wasn't, and may include such a gain. It's the end of one of the lowest few hops, and others may end lower. A metal counts as bonded to O and to H within 2.65 and 2.45 Å for In and 2.65 and 2.45 Å for Mg. A bond to O is broken or made if it passes that by 0.15 Å on both sides. Coordinates are in Å from the O, the vacant site, the H or the middle of two H.", "film's_making": "The film is modelled by 6 cubic and periodic cells of 145 atoms, with no surface and no hydrogen of their own. They're fully oxidised (In at +3, Mg at +2), so no cation dopes them, and they have no carriers. A learned potential cooled each from a melt, at 30 K/ps from 1,900 to 700 K, at no pressure. Its cations began mixed at random, and cells so small can't show whether they would separate. 2 more of this film's cells were dropped for beginning to crystallise. r²SCAN relaxed the cells to zero pressure, though a cube keeps a shear stress, mostly of 1 to 2 GPa, and aged them: it put a vacancy (neutral, and +2) or a proton at each O, or a hydride beside each metal atom, relaxed, undid that and relaxed again, and kept forms that were over 0.04 eV lower with no O–O or metal–metal bond. A wider search can still find lower ones. A sputtered or ALD film isn't made so, and its structure may differ.", "known_errors": "A random sample of defects was repeated, across some tens of amorphous oxides of In or Sn with various other cations. At the same structures, 34 r²SCAN levels differed in VASP by 0.03 eV, and 70 formation energies by 0.05 (root mean squares; 2 and 4% of the gap). From each method's conduction edge, 136 levels lay on average 0.53 eV higher in r²SCAN than in the RPA with G₀W₀'s edge, and 0.38 higher in HSE06 (20 and 14% of G₀W₀'s gap). DD-PBE0's and HISS's differed from the RPA's by 2 and 4% of it (root mean squares), though their gaps are 19 and 23% wider. None of those was a one-electron level, or that of a hydroxyl's own search. The following tests are of the same methods in amorphous In–Ga–Zn oxides, and not in this film. At 34 sites r²SCAN's search was repeated with twice the effort and another seed. Of their 60 forms, 49 kept their energy within 0.05 eV. Seven came out lower, by up to 0.4 eV (about 30% of r²SCAN's gap), and four higher, by up to 0.75. Forms in five compositions were relaxed again in cells eight times as large, in r²SCAN at the lower cutoff and with no new search. Some bare vacancies then gave their electrons to the band, and fell by 0.4 to 1.5 eV (30% of r²SCAN's gap or more), so the small cell can hold forms that a film wouldn't. They were all three neutral ones whose filled level lay within 0.3 eV of the conduction edge, three of 13 from there to 0.7, and seven of nine at +1 within 0.6, but none of 13 deeper forms. With electrons kept at the defect, 39 levels moved by 0.05 eV (root mean square; 4% of that gap), and 81 formation energies by 0.06, but 20 others, in which more than five atoms move over 0.5 Å, by 0.18 (15%). Where the ionised vacancy barely stays at its site, how far it settles depends on the search. ", "lab_check": "Nothing that this method gives for defects in this film has been checked against measurements. Against six measured amorphous oxides with Sn or Mg, HSE06's gaps were on average 31% too narrow, and HISS's and DD-PBE0's 12 and 15% off (root mean squares). What follows is of the same method in oxides of In, Ga and Zn alone. We found no measured thermodynamic level or formation energy of this defect in an amorphous film, so those and their trends with composition are unchecked. In crystalline ZnO, each method makes the vacancy deep, with no stable +1 charge, as is observed. Its filled level's depth there was 32% (1.0 eV) less than its absorption peak's energy in HSE06, which misses our bar of 0.8 eV, and 9 to 11% less in DD-PBE0 and HISS. With no bar set, 53 neutral vacancies' filled levels in amorphous InGaZnO₄ were compared with the mean optical depths of states in two sorts of transistor, which were put down to vacancies only by comparison with DFT. On average HSE06's were 17 and 31% too shallow, DD-PBE0's 36 and 13% too deep, and HISS's within 15%. HSE06's gap of amorphous InGaZnO₄ is 21% under measured ones, and DD-PBE0's and HISS's are 8 to 9% over.", "cell": {"atoms": "In50 Mg10 O85", "side_Å": 12.32, "film's_density_g/cm³": 6.47}, "site": "cell 3, site 134 (In3Mg), an O that was chosen at random, apart from its cell's others", "that_O_in_the_perfect_film": {"its_metals_(and_how_many_O_each_has)": "In at 2.12 Å (6 O), Mg at 2.18 Å (6 O), In at 2.27 Å (6 O), In at 2.28 Å (6 O)", "Bader_charge_e": -1.35, "electron's_potential_energy_over_the_mean_at_O_eV": 0.57, "atoms_within_3.5_Å_xyz": "O 0.00 0.00 0.00; In -0.71 1.55 1.26; Mg 1.33 -0.02 -1.72; In -1.88 -0.15 -1.26; In 0.25 -1.10 1.98; O -1.95 -0.54 1.80; O -0.25 -1.08 -2.47; O -1.88 1.92 -0.61; In 0.10 -2.69 -1.03; O 2.10 -1.75 -0.96; O 0.60 0.83 2.85; O -2.11 -2.15 -0.75; O 0.78 3.00 0.35; O -0.09 -2.93 1.11; O 2.90 1.00 -0.91; O 2.39 -1.03 1.91; O 0.83 1.86 -2.72; In -0.32 3.06 -1.54"}, "cell's_gap_eV": {"r²SCAN": 1.24, "HSE06": 2.15, "DD-PBE0": 2.88, "HISS": 3.07, "HSE06, relaxed": 2.15}, "calculated_static_permittivity_in_the_correction": 14.6, "charges": [{"charge": "+2", "starting_structures": "29", "film's_change": {"furthest_move": "In by 0.98 Å", "move_over_0.5_Å": "2 In and 3 O", "bonds_broken": "4 In–O and 1 Mg–O", "bonds_made": "5 In–O"}, "atoms_within_3.5_Å_xyz": "In -1.01 1.60 1.39; O -0.32 -0.90 -2.22; Mg 1.49 -0.08 -1.97; O -1.83 -0.46 1.65; In -2.17 -0.22 -1.38; In 0.22 -1.23 2.33; O -1.94 1.72 -0.60; O 2.02 -1.69 -0.88; O 0.44 2.81 0.43; In 0.06 -2.71 -0.98; O 0.42 0.83 2.74; O -0.12 -2.89 1.17; O -2.15 -2.15 -0.71; O 2.33 -1.01 1.99; O 2.97 0.96 -0.99; In -0.37 2.96 -1.49; O 0.86 1.88 -2.75", "formation_energy_eV": {"r²SCAN": 1.99, "HSE06": 1.77, "DD-PBE0": 2.42, "HISS": 2.55, "HSE06, relaxed": 1.88}, "of_which_the_images'_correction_in_r²SCAN_eV": 0.41}, {"charge": "+1", "starting_structures": "3, of which 3 gave electrons to the conduction band", "no_form": "r²SCAN found none here, and the hybrids weren't tried."}, {"charge": "0", "starting_structures": "39, of which 24 gave electrons to the conduction band", "trapped_electrons": {"of_the_highest_filled_level": "In with 4 O has 24% (and gains 0.78 e), In with 5 O has 5% (and gains 0.15 e)", "closest_of_those_metals": "In–In at 2.86 Å, against 2.91 in the perfect film"}, "film's_change": {"furthest_move": "In by 1.13 Å", "move_over_0.5_Å": "1 In and 1 O", "bonds_broken": "2 In–O", "bonds_made": "1 In–O"}, "atoms_within_3.5_Å_xyz": "In 0.74 -0.76 1.01; In -1.00 1.41 1.64; In -2.08 -0.20 -1.26; Mg 1.43 -0.05 -2.03; O -0.33 -0.98 -2.33; O -1.84 1.77 -0.50; O -2.20 -0.45 1.49; O 2.05 -1.67 -0.96; O 0.73 0.71 2.75; O -0.04 -2.79 1.07; In -0.02 -2.78 -1.11; O 0.84 2.99 0.32; O -2.17 -2.20 -0.76; O 2.86 1.02 -1.01; In -0.34 2.94 -1.46; O 2.67 -0.97 1.70; O 0.82 1.86 -2.78", "trapped_electrons'_Kohn–Sham_level_eV": {"r²SCAN": -0.04, "HSE06": -0.39, "DD-PBE0": -1.02, "HISS": -0.69, "HSE06, relaxed": -0.61}, "formation_energy_eV": {"r²SCAN": 3.67, "HSE06": 3.37, "DD-PBE0": 3.41, "HISS": 3.85, "HSE06, relaxed": 3.34}}], "level_(+2/0)_from_the_conduction_edge_eV": {"r²SCAN": 0.84, "HSE06": 0.8, "DD-PBE0": 0.5, "HISS": 0.65, "HSE06, relaxed": 0.73}, "stable_charge_at_the_conduction_edge,_before_any_hop": {"r²SCAN": "+2", "HSE06": "+2", "DD-PBE0": "+2", "HISS": "+2", "HSE06, relaxed": "+2"}, "those_methods_agree_on_it": true, "notes": ["At charge 0, in r²SCAN, the highest filled level lies over the conduction edge or within 0.3 eV of it, so in a larger cell the band may take its electrons.", "At charge 0, r²SCAN's search found a way under 0.2 eV high on which it gives electrons to the conduction band."], "note_on_the_runs": "A run of rough relaxations has up to four, with the time of all and the steps of the longest.", "run_times": ["rough r²SCAN relaxations of a search, in our DFT code, 37 runs (144 to 145 atoms): 67 to 1,564 s each on 4 vCPUs (AMD EPYC, Intel Xeon).", "relaxations with a learned potential, and not DFT, 2 runs (144 atoms): 5 to 7 s each on one shared H100.", "r²SCAN relaxation and single point, in our DFT code, 4 runs (144 to 145 atoms): 116 to 401 s each on 8 vCPUs (AMD EPYC, Intel Xeon).", "single points in HSE06, DD-PBE0, HISS, with the search for lower states, in our DFT code, 3 runs (144 to 145 atoms): 37 to 66 s each on one H100.", "HSE06 relaxation and single point, in our DFT code, 3 runs (144 to 145 atoms): 18 to 30 s each on one H100.", "the molecule O₂ in each method, in our DFT code (2 atoms): 59 s on one H200.", "r²SCAN force constants by finite differences, in our DFT code (145 atoms): 300 s on 8 vCPUs (Intel Xeon).", "single points in r²SCAN, HSE06, DD-PBE0, HISS, with the search for lower states, in our DFT code (145 atoms): 125 s on one H100.", "single points in HSE06, with the search for lower states, in our DFT code (145 atoms): 32 s on one H100."]}